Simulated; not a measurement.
{"formula": "K2Ni2NpSe4", "space_group": "C2/m", "property": "relaxed structure and formation energy", "method": {"name": "r²SCAN", "program": "dft", "known_error": "On compounds of Pa to Cm in our tests, with or without rVV10, it missed over 50 measured formation enthalpies by 0.07 to 0.08 eV per atom and 147 volumes by 2.2% on average."}, "notes": ["A learned potential took the relaxation's first steps, and DFT finished it. No distortion of lower symmetry was looked for, except any that an order of spins or orbitals brings, so the crystal may be unstable against one.", "The values with spin–orbit coupling rest on a further run, with no atom moved and the spins started along c. All the others leave it out. With Pa to Cm we haven't tested the coupling's effect on the formation energy against measurement, and it can differ much between functionals and between programs.", "The hull is built from a list of measured and predicted phases of these elements, in the same method. Most of those were relaxed by a learned potential and then loosely by DFT, which in a few left the potential's cell as it was.", "In our tests the cohesive energies of 22 transition metals missed by 0.4 eV per atom on average, and a compound carries its elements' errors in proportion.", "In our tests the cohesive energies of Th to Cm missed by up to 1 eV per atom.", "The states at the Fermi level are averaged over about 0.1 eV.", "A label such as Se1 counts that element's sites, in the structure's order.", "The formation energy is relative to bcc K, ferromagnetic fcc Ni, α-Np and trigonal Se.", "Our list of phases has no other structure of this formula, so none was compared.", "A partly filled 5f shell has several states in r²SCAN, and a calculation can end in one that is up to 0.1 eV per atom above the lowest, with another gap and another ranking of the magnetic orders. In our tests, r²SCAN's volumes for metals with moments on uranium, plutonium or americium ran from 6% too small to 15% too large.", "The moments on neptunium are the spins alone, without the orbital moment, which opposes the spin and is usually as large or larger. The real moments on neptunium, and their order, may be quite different, and in many such metals they vanish.", "Neptunium has no stable isotope, so this crystal is radioactive.", "DFT can miss strong correlation in the 5f bands of neptunium, so the real states at the Fermi level may be quite different.", "r²SCAN can give a metal moments that are too large, or that the real one lacks, and can choose the wrong order."], "caution": "Some of these results are doubtful; see the notes after them.", "values": {"formation_energy_eV_per_atom": -1.167, "energy_above_hull_meV_per_atom": 34, "cohesive_energy_eV_per_atom": 4.0, "band_gap_eV": 0.0, "states_at_fermi_level_per_eV_per_atom": 0.32, "unenhanced_sommerfeld_coefficient_mJ_per_K2_per_mol_of_atoms": 0.75, "density_g_per_cm3": 5.53, "volume_Å3_per_atom": 24.99, "magnetic_order": "ferrimagnetic", "kind_of_order_is_decided_in_this_method": false, "net_moment_μB_per_formula_unit": 1.0, "formation_energy_with_spin_orbit_eV_per_atom": -1.151, "band_gap_with_spin_orbit_eV": 0.0, "states_at_fermi_level_with_spin_orbit_per_eV_per_atom": 0.35, "dimensions_of_bonding": 3, "is_polar": false, "nearest_neighbours_Å": {"Ni–Se": 2.44, "Np–Se": 2.87, "K–Se": 3.31}, "neighbours": {"K": "7 Se at 3.31 to 3.52 Å", "Ni": "4 Se (2 at 2.44 and 2 at 2.47 Å) and 2 Ni at 2.69 Å [NiSe₄ tetrahedron, angles 106 to 114°]", "Np": "6 Se (4 at 2.87 and 2 at 2.88 Å) [NpSe₆ octahedron]", "Se1": "3 Ni (1 at 2.44 and 2 at 2.47 Å), 1 Np at 2.88 Å and 3 K (2 at 3.31 and 1 at 3.52 Å)", "Se2": "1 Ni at 2.44 Å, 2 Np at 2.87 Å and 4 K (2 at 3.33 and 2 at 3.47 Å)"}, "shortest_distances_of_other_pairs_Å": {"Ni–Np": 3.5, "K–Ni": 3.68, "K–K": 3.73}, "lowest_mixture_of_other_formulas": [{"formula": "K2Ni3Se4", "space_group": "Fddd", "share_of_atoms": 0.5, "formation_energy_eV_per_atom": -0.746, "structure_is_from": "the Materials Project"}, {"formula": "KNpSe2", "space_group": "R-3m", "share_of_atoms": 0.444, "formation_energy_eV_per_atom": -1.863, "structure_is_from": "Alexandria"}, {"formula": "Ni", "share_of_atoms": 0.056}], "energy_above_that_mixture_meV_per_atom": 34}, "structure": {"cell": {"a": 15.005, "b": 4.02, "c": 7.96, "beta": 110.48}, "sites": [["K", "4i", 0.1316, 0, 0.5554], ["Ni", "4i", 0.3113, 0, 0.0104], ["Np", "2a", 0, 0, 0], ["Se", "4i", 0.2033, 0, 0.1785], ["Se", "4i", 0.4717, 0, 0.2343]], "relaxed_in": "r²SCAN", "before_relaxation": {"source": "a calculated one from the Alexandria database", "space_group": "C2/m", "cell": {"a": 14.713, "b": 4.012, "c": 7.896, "beta": 109.31}, "sites": [["K", "4i", 0.1348, 0, 0.5625], ["Ni", "4i", 0.3159, 0, 0.0096], ["Np", "2a", 0, 0, 0], ["Se", "4i", 0.2007, 0, 0.1701], ["Se", "4i", 0.4771, 0, 0.2337]]}}, "notes_on_the_results": {"notes": ["Through its 4 Se, Ni shares edges with 2 Ni and 2 Np, and corners with 2 Ni (Ni–Se–Ni 109°) and 1 Np. Through its 6 Se, Np shares edges with 4 Ni and 2 Np, and corners with 2 Ni. That count leaves out K.", "The magnetic order is undecided, since the lowest states are too close to rank with confidence."]}, "run_times": {"relaxation_and_ground_state": ["The learned potential PET-OMat, first guess at the structure, which DFT may not use (9 atoms): 8 s on 4 vCPUs (AMD EPYC).", "r²SCAN single point (9 atoms, 48 k-points, spin-polarised): 65 s on 4 vCPUs (Intel Xeon).", "r²SCAN single point, 18 runs (spin-polarised): from 31 s to 7.0 min (both of those: 18 atoms, 120 k-points, light settings) on 16 vCPUs, summing to 34 min.", "r²SCAN relaxation, 3 runs (spin-polarised): from 7.0 min (9 atoms, 200 k-points, 6 steps) to 8.5 min (18 atoms, 108 k-points, 6 steps) on 16 vCPUs (Intel Xeon), summing to 24 min.", "r²SCAN single point with band energies, 2 runs (9 atoms, 432 k-points, spin-polarised): 2.9 min (bands at 282 k-points) and 2.9 min (bands at 5 k-points) on 16 vCPUs (Intel Xeon).", "r²SCAN single point with density of states (9 atoms, 96 k-points, 768-point k-mesh for the density of states, spin-polarised): 75 s on 16 vCPUs (Intel Xeon).", "r²SCAN+SOC single point with density of states (9 atoms, 96 k-points, 768-point k-mesh for the density of states): 14 min on 16 vCPUs (Intel Xeon).", "Together these used 21 vCPU-hours."]}}